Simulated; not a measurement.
{"what": "The passage of one Sn atom through monolayer 1H-WSe₂ with two Se vacancies, one in each face and as close as they can be.", "series": ["Metals through monolayer 1H-WSe₂ with two Se vacancies, one in each face and as close as they can be (the metal changes)", "Sn through openings in monolayer 1H-WSe₂ (the opening changes)", "Sn through sheets with two chalcogen vacancies, one in each face and as close as they can be (the sheet changes)"], "method": "Plane-wave PAW DFT in our DFT code, with a smooth cutoff about 450 eV, Gaussian smearing of 0.01 eV, a dipole correction and a search for lower electronic states at each minimum and top. Structures, and every value that names no other method, are from r²SCAN+rVV10 on Γ alone, at its own lattice constant. The values of HSE06+rVV10, rev-vdW-DF2, RPBE are single points at those structures, and not their own minima or saddles. HSE06's rVV10 has our DFT code's own fitted damping. RPBE has no dispersion. Each value under energies includes the change that r²SCAN+rVV10 gave on a Γ-centred 3×3 k-mesh. The periodic cell is neutral, with one guest, and the sheet free-standing, with no substrate, metal film or field. Energies are static, with no zero-point or thermal terms, and with collinear spin and no spin–orbit coupling.", "search": "The learned potential PET-MAD-S 1.6 proposed the structures: it dropped the atom on up to ten spots of each face (or of one, where they're alike) and put it at 16 random places in the sheet, all within 2.5 Å of the defect's middle, and relaxed 8 ways through, of which 2 had their minima relaxed in DFT. The minima and tops given here were then relaxed in r²SCAN+rVV10, with every atom free and the cell fixed, the tops by a climbing elastic band. The atom was also dropped into the widest channel in r²SCAN+rVV10 itself. The path is the lowest over all those hops, which may be joined through copies by symmetry. Hops that looked far lower than the highest weren't climbed. No path was tried on which the atom stays behind in place of one of the sheet's, so a lower route may exist.", "lab_check": "The barriers are unchecked, as we found no measured one for a metal's passage through a known opening. Against related measurements, mostly on supported sheets or bulk crystals, r²SCAN+rVV10 missed two of our marks. Taking a top under the free atom's energy plus 0.3 eV as passable, it gave 4 of 5 reported outcomes (3 of them inferred with DFT's help), but not the only one that was blocked, Au at bilayer silica. For K on graphene it gave a binding 46% (0.46 eV) stronger, and a height just over 7% lower, than those on graphite, against marks of 25% and 7%. It met our marks on 6 bond lengths in graphene's holes (1.2% off on average; 4 are EXAFS fits of N-doped carbon powders) and on adatoms' sites and magnetism (5 of 6 right, but not Co's site).", "known_errors": "The search can miss a lower path or minimum. A second one, with other random starts and twice the effort, moved 5 of 58 random cases' barriers by over 0.1 eV: one down by 0.4 eV (53%), and four up by 8 to 14%. Another learned potential led DFT to a barrier over 0.1 eV lower in 2 of 27 (by 4 to 5%), and to such a deeper minimum in 1 of 28 (by 7% of its binding). Cells about twice as large moved 10 barriers by 0.05 eV on average (1.5% of their mean, but 45% of the smallest), and their binding energies by up to 7%, though the cases that depend most on the k-mesh weren't among them. In 4 cases VASP, on the same structures, differed by up to 0.02 eV in the barrier (at most 8%) and up to 0.13 eV in the binding energy (29% of that one).", "definitions": "A minimum counts if the guest has pulled none of the sheet's atoms from its place and lies within 3.3 Å of the defect's axis, or else only where no other was found. A landing is the lowest such one that an atom dropped from that side relaxed into, which can lie within the sheet, or at which the proposed paths stopped at over 2.2 Å from the middle on that side, if the way from there has the same top. A barrier is the path's top over that landing, so it leaves out the energy to get away again afterwards. The binding energy is the free atom's and the empty sheet's, less that of the deepest minimum that counts, which needn't lie on the path. A height is over the sheet's middle plane, as that lies about the atom. The solid metal is β-Sn.", "empty_sheet": {"cell": "W27Se52", "unstrained_lattice_constant_A": 3.299, "faces_are_alike": true, "widest_straight_channel_radius_to_the_nuclei_A": 1.79, "cell_moment_muB": {"r²SCAN+rVV10": 0.0, "HSE06+rVV10": 0.0, "rev-vdW-DF2": 0.0, "RPBE": 0.0}, "highest_filled_and_lowest_empty_level_from_the_upper_vacuum_eV": {"r²SCAN+rVV10": [-5.39, -4.09], "HSE06+rVV10": [-5.62, -3.93]}, "about": "This is the lowest form that was found from starts near the plain cut. One whose atoms have hopped to other sites could be lower.", "largest_move_as_the_opening_relaxed_A": 0.29}, "free_atom_moment_muB": {"r²SCAN+rVV10": 2.0, "HSE06+rVV10": 2.0, "rev-vdW-DF2": 2.0, "RPBE": 2.0}, "energies": {"barrier_from_above_eV": {"r²SCAN+rVV10": 2.95, "HSE06+rVV10": 2.8, "rev-vdW-DF2": 3.08, "RPBE": 3.29}, "binding_energy_eV": {"r²SCAN+rVV10": 2.86, "HSE06+rVV10": 3.16, "rev-vdW-DF2": 2.83, "RPBE": 1.99}, "top_over_the_free_atom_eV": {"r²SCAN+rVV10": 0.1, "HSE06+rVV10": -0.36, "rev-vdW-DF2": 0.25, "RPBE": 1.3}, "deepest_minimum_over_the_solid_metal_eV": {"r²SCAN+rVV10": 0.53}, "top_over_the_solid_metal_eV": {"r²SCAN+rVV10": 3.49}, "deepest_minimum_over_an_adatom_on_the_perfect_sheet_eV": {"r²SCAN+rVV10": -1.87, "HSE06+rVV10": -2.17, "rev-vdW-DF2": -1.86, "RPBE": -1.53}, "top_over_an_adatom_on_the_perfect_sheet_eV": {"r²SCAN+rVV10": 1.08, "HSE06+rVV10": 0.62, "rev-vdW-DF2": 1.22, "RPBE": 1.75}}, "agreement": {"barrier_from_above": "The 4 functionals span 0.49 eV (17% of r²SCAN+rVV10's value), and agree on the sign.", "binding_energy": "The 4 functionals span 1.17 eV (41% of r²SCAN+rVV10's value), and agree on the sign.", "top_over_the_free_atom": "The 4 functionals span 1.66 eV (1660% of r²SCAN+rVV10's value), and differ in sign."}, "rates": {"about": "log₁₀ of the passages a second of an atom at the upper landing, by Arrhenius's law with an assumed, and not calculated, attempt frequency of 10¹³ per second. It leaves out getting away on the far side, and the atom's leaving by easier ways.", "at_100_C": {"r²SCAN+rVV10": -26.8, "HSE06+rVV10": -24.8, "rev-vdW-DF2": -28.6, "RPBE": -31.4, "spread_in_decades": 6.6}, "at_400_C": {"r²SCAN+rVV10": -9.1, "HSE06+rVV10": -8.0, "rev-vdW-DF2": -10.1, "RPBE": -11.6, "spread_in_decades": 3.7}}, "landing_from_above": {"height_A": 2.43, "nearest_neighbours_A": {"W": [2.93, 2.93, 2.98]}, "guest_hirshfeld_moment_muB": 0.0, "guest_bader_charge_e": 0.43, "largest_move_of_a_sheet_atom_A": 0.15, "cell_moment_muB": {"r²SCAN+rVV10": 0.0, "HSE06+rVV10": 0.0, "rev-vdW-DF2": 0.0, "RPBE": 0.0}, "highest_filled_and_lowest_empty_level_from_the_upper_vacuum_eV": {"r²SCAN+rVV10": [-4.9, -4.3], "HSE06+rVV10": [-5.13, -4.19]}}, "top_of_the_path": {"height_A": -1.18, "nearest_neighbours_A": {"W": [2.61, 2.61, 2.67]}, "guest_hirshfeld_moment_muB": 0.0, "guest_bader_charge_e": 0.01, "sheet_bonds_opened": ["W–W from 2.80 to 4.42 Å", "W–W from 2.80 to 3.48 Å", "W–W from 2.81 to 4.42 Å"], "sheet_bonds_made": ["Se–W from 4.40 to 2.91 Å"], "largest_move_of_a_sheet_atom_A": 1.34, "cell_moment_muB": {"r²SCAN+rVV10": 0.0, "HSE06+rVV10": 0.0, "rev-vdW-DF2": 0.0, "RPBE": 0.0}, "highest_filled_and_lowest_empty_level_from_the_upper_vacuum_eV": {"r²SCAN+rVV10": [-5.16, -4.62], "HSE06+rVV10": [-5.39, -4.55]}, "energy_of_bending_the_sheet_alone_eV": 5.2}, "path": {"about": "From above to below, in r²SCAN+rVV10, without the finer mesh. Energies count from the landing from above, and the images' include the smearing's entropy.", "steps": [{"minimum_eV": 0.0, "height_A": 2.43, "nearest_neighbours_A": {"W": [2.93, 2.93, 2.98]}}, {"hop": "climbed", "top_eV": 2.9, "images_height_A": [2.43, 1.89, 1.35, 0.79, 0.18, -0.34, -1.18, -1.67, -2.43], "images_eV": [0.0, 1.45, 2.37, 2.57, 2.07, 2.16, 2.9, 1.37, 0.0], "images_cell_moment_muB": [0, 0, 0, 0, 0, 0, 0, 0, 0], "its_dips_relaxed": [{"minimum_eV": 2.04, "height_A": 0.0, "nearest_neighbours_A": {"W": [2.58, 2.58, 2.58]}}]}, {"minimum_eV": 0.0, "height_A": -2.43, "nearest_neighbours_A": {"W": [2.93, 2.93, 2.98]}}], "crosses_this_far_from_the_axis_A": 0.8}, "structures": {"about": "Cartesian positions in Å, from r²SCAN+rVV10, of the guest and of 24 of the sheet's atoms about its way.", "cell": [[14.846, 8.572, 0.0], [-14.846, 8.572, 0.0], [0.0, 0.0, 17.0]], "empty": ["W 3.25 -1.87 0.00", "W 1.40 0.81 0.00", "Se 3.16 0.02 1.65", "Se 3.16 0.02 -1.65", "W 4.89 0.95 0.00", "W -1.40 0.81 0.00", "W -3.27 3.76 0.00", "Se -1.59 2.73 1.65", "Se -1.59 2.73 -1.65", "W 0.00 3.75 0.00", "Se 1.59 2.73 1.65", "Se 1.59 2.73 -1.65", "W 3.27 3.76 0.00", "W -1.62 -4.71 0.00", "W -3.25 -1.87 0.00", "Se -1.56 -2.74 1.65", "Se -1.56 -2.74 -1.65", "W 1.62 -4.71 0.00", "W 0.00 -1.62 0.00", "Se 1.56 -2.74 1.65", "Se 1.56 -2.74 -1.65", "W -4.89 0.95 0.00", "Se -3.16 0.02 1.65", "Se -3.16 0.02 -1.65"], "landing_from_above": ["Sn -0.03 0.01 2.45", "W 3.30 -1.91 0.01", "W 1.48 0.69 0.03", "Se 3.26 -0.02 1.68", "Se 3.21 -0.01 -1.65", "W 4.92 0.94 -0.01", "W -1.53 0.88 0.03", "W -3.31 3.79 -0.01", "Se -1.67 2.80 1.68", "Se -1.63 2.78 -1.65", "W -0.04 3.76 0.02", "Se 1.57 2.71 1.66", "Se 1.55 2.69 -1.62", "W 3.25 3.74 0.00", "W -1.61 -4.69 0.00", "W -3.28 -1.84 0.02", "Se -1.56 -2.71 1.66", "Se -1.56 -2.69 -1.62", "W 1.65 -4.73 -0.01", "W 0.14 -1.63 0.03", "Se 1.65 -2.81 1.68", "Se 1.61 -2.78 -1.65", "W -4.93 0.97 -0.01", "Se -3.26 0.04 1.68", "Se -3.22 0.02 -1.65"], "top_of_the_path": ["Sn -0.33 0.19 -1.29", "W 3.29 -1.90 -0.04", "W 1.87 0.93 -0.10", "Se 3.30 -0.06 1.68", "Se 3.38 -0.02 -1.77", "W 4.97 0.90 0.02", "W -2.51 1.45 -0.40", "W -3.19 4.06 -0.03", "Se -1.62 2.85 1.54", "Se -1.60 3.23 -1.90", "W 0.03 3.85 -0.07", "Se 1.60 2.75 1.61", "Se 1.70 2.88 -1.70", "W 3.29 3.81 0.02", "W -1.65 -4.75 0.02", "W -3.32 -1.95 -0.07", "Se -1.58 -2.76 1.61", "Se -1.64 -2.92 -1.70", "W 1.71 -4.75 0.02", "W 0.12 -2.08 -0.10", "Se 1.70 -2.83 1.68", "Se 1.71 -2.92 -1.77", "W -5.11 0.74 -0.03", "Se -3.28 -0.02 1.54", "Se -3.59 -0.23 -1.90"]}, "run_times": ["relaxation with r²SCAN+rVV10 in our DFT code (3 atoms): 8 s on 8 vCPUs (AMD EPYC).", "starting structures, relaxed by the learned potential PET-MAD-S 1.6 (79 atoms): 44 s on 4 vCPUs (AMD EPYC).", "r²SCAN+rVV10 relaxations in our DFT code, with searches for lower electronic states, 19 runs (79 to 80 atoms): 139 to 715 s each on 16 vCPUs (AMD EPYC).", "a search for resting places and paths, by the learned potential PET-MAD-S 1.6 (80 atoms): 659 s on 8 vCPUs (AMD EPYC).", "r²SCAN+rVV10 climbing elastic band in our DFT code, with a search for lower electronic states at its top, 2 runs (80 atoms): 835 to 1,049 s each on 16 vCPUs (AMD EPYC).", "single points in our DFT code, with searches for lower electronic states, by r²SCAN+rVV10, rev-vdW-DF2, RPBE, 4 runs (1 to 80 atoms): 136 to 1,155 s each on 16 vCPUs (AMD EPYC).", "HSE06+rVV10 single point in our DFT code, started from r²SCAN+rVV10's, with searches for lower electronic states, 4 runs (1 to 80 atoms): 23 to 106 s each on one H200.", "single points in our DFT code, with searches for lower electronic states, by r²SCAN+rVV10 (79 atoms): 564 s on 16 vCPUs (AMD EPYC).", "r²SCAN+rVV10 relaxation of the solid metal in our DFT code (2 atoms): 20 s on 8 vCPUs (AMD EPYC)."]}